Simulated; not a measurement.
{"formula": "Rh3Te4", "space_group": "C2/m", "property": "surface energy and work function", "of": {"face": "(1 0 0)", "termination": "half a plane of Rh, with Te at 1.39 Å beneath it as cut"}, "method": {"name": "r²SCAN on a slab", "program": "dft", "known_error": "In our r²SCAN tests, work functions were 0.2 eV too low on average and up to 0.7 (37 faces of 16 crystals), and five elements' mean surface energies within 21% of measurement; compounds' are untested."}, "notes": ["The surface stress is rough: in our test on one face of a metal, it went from 0.8 to 1.9 N/m with the mesh and the thickness.", "The cut leaves half of one plane on each side, and a face that ends in a whole plane can have very different values.", "The cut breaks 11.0 Rh–Te (2.69 to 2.72 Å) and 3.7 Rh–Rh (3.03 Å) bonds per nm², for the two new faces together.", "The slab is bare and stoichiometric. A learned potential (PET-OMat) chose its cut and starting positions, from which r²SCAN relaxed it. A reconstruction may have been missed, and no other thickness was tried.", "The values leave out spin–orbit coupling."], "structure": {"cell": {"a": 13.037, "b": 3.973, "c": 6.873, "beta": 119.13}, "sites": [["Rh", "2a", 0, 0, 0], ["Rh", "4i", 0.2648, 0, 0.2817], ["Te", "4i", 0.1217, 0, 0.4532], ["Te", "4i", 0.3661, 0, 0.021]], "relaxed_in": "r²SCAN", "starting_structure": "a calculated one from the Materials Project", "slab": {"atoms": 42, "thickness_A": 17.1, "surface_cell": {"a": 3.97, "b": 13.75, "gamma": 90.0}}}, "values": {"surface_energy_J_per_m2": 0.64, "work_function_eV": 4.78, "tensile_surface_stress_averaged_over_directions_N_per_m": 0.9, "outer_atoms_move_out_from_slab_middle_A": {"Rh": -0.26}}, "ground_state": {"method": "r²SCAN", "program": "dft", "energy_above_hull_meV_per_atom": 0, "magnetic_order": "none"}, "notes_on_the_results": {"notes": ["Another cut of this face gives 0.64 J/m², as the mean of its two sides."]}, "run_times": {"this_property": ["The learned potential PET-OMat, first guess at the structure, which DFT may not use (7 atoms): 9 s on 4 vCPUs (AMD EPYC).", "The learned potential PET-OMat, screening and relaxations of candidate slabs, 3 runs (at most 112 atoms): from 43 s (1 face) to 4.6 min (16 faces) on 16 vCPUs (AMD EPYC), summing to 6.2 min.", "r²SCAN relaxation in a fixed cell, 5 runs (cell with vacuum): from 51 s (21 atoms, 60 k-points, 4 steps) to 2.5 min (42 atoms, 30 k-points, 8 steps) on 16 vCPUs (AMD EPYC), summing to 7.8 min.", "r²SCAN single point, 10 runs: from 26 s (7 atoms, 1,232 k-points) to 97 s (42 atoms, 70 k-points, cell with vacuum) on 16 vCPUs (AMD EPYC), summing to 9.0 min.", "Together these used 6.1 vCPU-hours.", "These runs were for 5 cuts of its faces together."]}}